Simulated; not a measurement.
{"formula": "MnB4", "space_group": "Immm", "property": "surface energy and work function", "of": {"face": "(1 1 0)", "termination": "2 B, with Mn at 0.50 Å beneath it as cut"}, "method": {"name": "r²SCAN on a slab", "program": "dft", "known_error": "In our r²SCAN tests on four faces of Fe and Ni, work functions were 0.25 to 1.0 eV too low, and Fe's mean surface energy matched measurement; other magnets' are untested."}, "notes": ["Those differ slightly, which adds to the error of any difference between the runs, and can by itself fail a check.", "The surface stress is rough: in our test on one face of a metal, it went from 0.8 to 1.9 N/m with the mesh and the thickness.", "The moments are sizes, for each element's outermost atoms, however deep those lie. Each is within a sphere whose radius is about 0.4 of its atom's shortest bond, so a change in that bond at the face changes the value by that alone.", "The cut breaks 27.3 Mn–B (2.19 Å) and 13.7 B–B (1.82 Å) bonds per nm², for the two new faces together.", "The slab is bare and stoichiometric. A learned potential (PET-OMat) chose its cut and starting positions, from which r²SCAN relaxed it, with its middle held. A reconstruction may have been missed, and no other thickness was tried.", "The remaining notes are on the crystal's structure and ground state.", "A real form can lie above another if it is made at high pressure or temperature. DFT can also misrank two forms, as r²SCAN puts rutile above anatase, and hcp Co above bcc.", "r²SCAN can give a metal moments that are too large, or that the real one lacks, and can choose the wrong order."], "caution": "Some of these results are doubtful; see the notes after them.", "values": {"surface_energy_J_per_m2": 2.13, "work_function_eV": 4.94, "tensile_surface_stress_averaged_over_directions_N_per_m": 1.0, "outer_atoms_move_out_from_slab_middle_A": {"B": -0.12}, "moment_within_spheres_of_topmost_atoms_μB": {"Mn": 0.48}, "their_moment_within_spheres_in_the_crystal_μB": {"Mn": 0.75}}, "structure": {"cell": {"a": 2.947, "b": 4.62, "c": 5.348}, "sites": [["Mn", "2a", 0, 0, 0], ["B", "8l", 0, 0.2029, 0.3408]], "relaxed_in": "r²SCAN", "starting_structure": "a calculated one from the Materials Project", "slab": {"atoms": 50, "thickness_A": 12.4, "surface_cell": {"a": 5.35, "b": 5.48, "gamma": 90.0}}}, "ground_state": {"method": "r²SCAN", "program": "dft", "energy_above_hull_meV_per_atom": 12, "magnetic_order": "antiferromagnetic"}, "notes_on_the_results": {"notes": ["Relaxed in a learned potential, the crystal itself gains a little by distorting, which may have lowered this surface energy by up to 0.14 J/m².", "The slab was started in the crystal's magnetic order, and no other was tried, but the spins of some Mn atoms near a face turned over.", "The remaining notes are on the crystal's structure and ground state.", "The crystal lies 12 meV per atom above another structure of this formula, one from the Materials Project in space group Pnnm."]}, "run_times": {"this_property": ["The learned potential PET-OMat, first guess at the structure, which DFT may not use (10 atoms): 11 s on 4 vCPUs (AMD EPYC).", "The learned potential PET-OMat, screening and relaxations of candidate slabs, 3 runs (at most 96 atoms): from 1.9 min (1 face) to 4.8 min (12 faces) on 16 vCPUs (AMD EPYC), summing to 9.6 min.", "r²SCAN relaxation in a fixed cell (50 atoms, 49 k-points, spin-polarised, cell with vacuum, 6 steps): 5.6 min on 16 vCPUs (Intel Xeon).", "r²SCAN single point, 6 runs (spin-polarised): from 13 s (10 atoms, 2,964 k-points) to 44 s (50 atoms, 110 k-points, cell with vacuum) on 16 vCPUs (AMD EPYC), summing to 2.5 min.", "r²SCAN relaxation in a fixed cell, 2 runs (spin-polarised, cell with vacuum): 18 s (20 atoms, 104 k-points, 5 steps) and 45 s (30 atoms, 78 k-points, 6 steps) on 16 vCPUs (AMD EPYC).", "Together these used 5.0 vCPU-hours.", "These runs were for 3 cuts of its faces together."]}}